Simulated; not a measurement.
{"formula": "Ba8AgBi5", "space_group": "I-4", "property": "electric field gradients and quadrupole couplings", "method": {"name": "r²SCAN+rVV10", "program": "dft", "known_error": "In our tests on 74 crystals, 83 quadrupole couplings of various elements lay typically 10% from the measured ones, and within 25% four times in five, though small ones can be far off."}, "notes": ["The gradients are for atoms at rest. Vzz is the tensor's principal value of largest size. A coupling is the size of eQVzz/h, for the isotope's tabulated quadrupole moment Q (Stone, IAEA, INDC(NDS)-0833, 2021, and for Bi arXiv:2503.19488). A site's number counts its element's sites in the structure's order. The gradients are calculated with harder PAW data than usual, which can change the gradients at elements other than Bi by about a tenth.", "Spin–orbit coupling is left out, which can move the gradients at and beside Bi. In our tests it moved some heavy elements' by next to nothing, and Bi's in Bi₂Se₃ by over half.", "The remaining notes are on the crystal's structure and ground state.", "The ground state's two gaps alone don't show whether spin–orbit coupling has inverted the bands.", "With spin–orbit coupling a gap in r²SCAN+rVV10 is usually too narrow, unless the bands are inverted, so it needn't be nearer the real one than the gap without."], "caution": "Some of these results are doubtful; see the notes after them.", "structure": {"cell": {"a": 10.583, "c": 10.557}, "sites": [["Ba", "8g", 0.0741, 0.1823, 0.312], ["Ba", "8g", 0.0751, 0.3301, 0.9492], ["Ag", "2a", 0, 0, 0], ["Bi", "2c", 0, 0.5, 0.25], ["Bi", "8g", 0.1294, 0.2515, 0.6296]], "relaxed_in": "r²SCAN+rVV10", "starting_structure": "a calculated one from the Alexandria database"}, "values": {"sites": {"Ba1": {"Vzz_1e21_V_per_m2": 7.03, "asymmetry": 0.48, "isotope": "137Ba", "quadrupole_coupling_size_MHz": 40.1, "highest_NQR_line_MHz": 20.8}, "Ba2": {"Vzz_1e21_V_per_m2": 8.87, "asymmetry": 0.83, "isotope": "137Ba", "quadrupole_coupling_size_MHz": 50.6, "highest_NQR_line_MHz": 28.1}, "Ag": {"Vzz_1e21_V_per_m2": -0.61, "asymmetry": 0.0}, "Bi1": {"Vzz_1e21_V_per_m2": 11.7, "asymmetry": 0.0, "Vzz_axis": "along c", "isotope": "209Bi", "quadrupole_coupling_size_MHz": 119, "highest_NQR_line_MHz": 19.9}, "Bi2": {"Vzz_1e21_V_per_m2": -14.8, "asymmetry": 0.96, "Vzz_axis": "at 35° to its shortest bond (to Ba)", "isotope": "209Bi", "quadrupole_coupling_size_MHz": 151, "highest_NQR_line_MHz": 23.1}}}, "ground_state": {"method": "r²SCAN+rVV10", "program": "dft", "energy_above_hull_meV_per_atom": 1, "magnetic_order": "none"}, "notes_on_the_results": {"notes": ["By Löwdin's projections, Bi1's p orbital along the axis of Vzz holds 1.29 electrons, and the two across it 1.32 each on average; Bi2's p orbital along the axis of Vzz holds 1.32 electrons, and the two across it 1.30 each on average. These counts move charge from anions to cations, so they compare only between sites with like neighbours, and to about 0.03 electron. In our tests an imbalance of under 0.2 electron followed the gradient poorly.", "Where the asymmetry is near 1, Vzz's sign and axis say little.", "The remaining notes are on the crystal's structure and ground state.", "At its size, the gap in r²SCAN+rVV10 is typically 20 to 40% too narrow, by our tests, and can be under half the real one."]}, "run_times": {"this_property": ["r²SCAN+rVV10 single point with electric field gradients (14 atoms, 4×4×4 k-mesh, 800 eV cutoff): 4.8 min on 4 vCPUs (AMD EPYC).", "r²SCAN+rVV10 single point (14 atoms, 4×4×4 k-mesh): 59 s on 4 vCPUs (AMD EPYC).", "Together these used 23 vCPU-minutes."]}}